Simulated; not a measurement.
{"property": "binding energies and charge levels of a defect pair", "host": "α-Al₂O₃", "formula": "Al2O3", "space_group": "R-3c", "defect": "Cl on a site of O next to Zn on a site of Al", "symbol": "Cl_O–Zn_Al", "method": "The defects' values and the gaps are calculated by DFT, and not measured. The main ones are the hybrid HSE06's, with PBE0's and r²SCAN's beside them where those were obtained. The program is the DFT code, a plane-wave PAW code, at 420 eV, with one mean-value k-point in each supercell. In every functional the cell is held at r²SCAN's lattice, and the host's sites and the distances between them are r²SCAN's. At each charge r²SCAN relaxed many starts in the small cell (sites, bonds made or broken, spins and random moves), and the best of those in the main cell. HSE06 then relaxed the best few at the charges that might be stable, with further starts where a carrier might settle on one atom. PBE0, whose gap is wider, relaxed HSE06's lowest states again. Charged cells have Kumagai and Oba's correction (Phys. Rev. B 89, 195205), by our own code, with the static permittivity. Band edges are the perfect crystal's in the same functional, a hybrid's from a coarse mesh plus r²SCAN's change to a fine one, and they aren't shifted to the measured gap. As a check of the size, r²SCAN's lowest structures were relaxed again in the large cell. There is no spin–orbit coupling, dispersion term or vibrational energy. Each run's spin is collinear and fixed. Open shells with no net spin were tried only on dangling bonds in a covalent crystal, or where some moments had turned over by themselves. Holes on separate anions were mostly tried only with parallel spins, so their net spin is undecided.", "known_error": "Against 60 measured levels of pairs, most of them in Si and none a deep one in an oxide, this method's HSE06 missed by 0.09 eV on average and by at most 0.42, so close levels or spins may be in the wrong order, and 14 of the 60 came out metastable or at or beyond a band's edge. Against 18 measured binding energies HSE06 missed by 0.21 eV on average and by at most 0.74, nearly always binding too strongly. Other functionals' values weren't checked against measurements. Levels in wide-gap oxides and nitrides are probably less sure, since they move with the share of exact exchange. The large cell moved about 95% of r²SCAN's levels and bindings by 0.09 eV or less, though it tends to move a layered host's further. Searching 61 defects again, with three times the random moves, found a lower state in HSE06 for 5 of them, by 0.2 to 0.5 eV, and at 7 of 183 stable charges.", "definitions": "The two parts are nearest neighbours of their kinds of site, and an interstitial lies beside its partner or on an atom beside it. A binding energy is the separate parts' energy less the pair's, so it's positive where they attract. At a fixed charge the parts share it in the cheapest way that their counted states allow, which may leave a hole (h⁺) or an electron (e⁻) to the crystal. At a given Fermi level each has its own stable charge, and electrons come and go at that level. A neutral defect is the lowest of its neutral state and its charged ones with their carriers given to the crystal, at the band's edge or self-trapped. Each charge has the lowest sites, shape and spin that were found for it, so a level may join states on unlike sites. Levels are thermodynamic. Stable charges, structures and unlabelled values are HSE06's. A level at or just beyond an edge is of a localised state, and may lie inside the real gap, above all where HSE06's is too narrow. Another functional's values are for the same charges, from its own valence band, and may lie outside its own gap. They're left out where no such state was obtained in it, or its lowest isn't counted. A state isn't counted if a carrier has over 30% of its weight spread on the far half of the atoms, so shallow, hydrogen-like levels are missing, and such a donor or acceptor shows as charged across the gap. Nor is one in which the host breaks down at an extreme charge, by joining its anions with more holes than the parts bring or by further atoms leaving their sites, though most that have a milder charge's shape do count, as do most pairs with v_O at +2. Such states weren't searched in full. A state's energy is its cell's less the perfect cell's, with its electrons exchanged at the valence band's top and no reservoir for its atoms. Its nearest atoms are in Å from its middle. An atom's moment is the spin in its share of the cell, which can be a neighbour's dangling bond's. A small v is a vacancy.", "notes_with_values_in_HSE06_unless_they_name_another_method": ["Some of these results are doubtful; see the notes after them."], "band_gap_eV": {"HSE06": 8.11, "PBE0": 8.86, "r2SCAN": 7.14}, "binding_energies": {"at_fixed_charge": [{"reaction": "Cl_O(+1) + Zn_Al(+1) → Cl_O–Zn_Al(+2)", "binding_eV": {"HSE06": 0.76, "PBE0": 0.8, "r2SCAN": 0.05, "r2SCAN_in_the_large_cell": 0.07}}, {"reaction": "Cl_O(+1) + Zn_Al(0) → Cl_O–Zn_Al(+1)", "binding_eV": {"HSE06": 0.79, "PBE0": 0.81, "r2SCAN": 0.5, "r2SCAN_in_the_large_cell": 0.5}}, {"reaction": "Cl_O(+1) + Zn_Al(-1) → Cl_O–Zn_Al(0)", "binding_eV": {"HSE06": 1.01, "PBE0": 1.02, "r2SCAN": 1.04, "r2SCAN_in_the_large_cell": 1.05}}], "by_fermi_level_in_HSE06": [{"fermi_level": "the valence band's top", "reaction": "Cl_O(+1) + Zn_Al(+1) → Cl_O–Zn_Al(+2)", "doubt": "Undecided, since in HSE06 it would move by +1.5 eV with the rearranged states that aren't counted.", "binding_eV": {"HSE06": 0.76}}, {"fermi_level": "mid-gap", "reaction": "Cl_O(+1) + Zn_Al(-1) → Cl_O–Zn_Al(0)", "binding_eV": {"HSE06": 1.01}}, {"fermi_level": "the conduction band's bottom", "reaction": "Cl_O(-1) + Zn_Al(-1) → Cl_O–Zn_Al(0) + 2 e⁻", "binding_eV": {"HSE06": 0.38}}], "between_neutral_defects_in_HSE06": {"binding_eV": {"HSE06": 8.1}, "with_their_carriers_in_the_crystal": ["Cl_O(+1)"]}, "further_apart_in_r2SCAN": {"charge": 0, "about": "Some pairings beyond nearest neighbours, on the nearest pair's kinds of site, each relaxed once at its spin, with no search. A negative energy means that it's bound more strongly.", "pairings": [{"sites_apart_Å": 3.22, "energy_above_the_nearest_pair_eV": {"r2SCAN": 0.53}}, {"sites_apart_Å": 3.43, "energy_above_the_nearest_pair_eV": {"r2SCAN": 0.5}}, {"sites_apart_Å": 3.56, "energy_above_the_nearest_pair_eV": {"r2SCAN": 0.57}}, {"sites_apart_Å": 3.86, "energy_above_the_nearest_pair_eV": {"r2SCAN": 0.46}}, {"sites_apart_Å": 4.16, "energy_above_the_nearest_pair_eV": {"r2SCAN": 0.61}}, {"sites_apart_Å": 4.33, "energy_above_the_nearest_pair_eV": {"r2SCAN": 0.73}}]}}, "stable_charges_in_HSE06": [2, 1, 0], "charge_transition_levels": [{"transition": "(+2/+1)", "above_valence_band_eV": {"HSE06": 0.53, "PBE0": 0.91, "r2SCAN": -0.21, "r2SCAN_in_the_large_cell": -0.18}, "below_conduction_band_in_HSE06_eV": 7.58}, {"transition": "(+1/0)", "above_valence_band_eV": {"HSE06": 0.79, "PBE0": 1.17, "r2SCAN": 0.22, "r2SCAN_in_the_large_cell": 0.22}, "below_conduction_band_in_HSE06_eV": 7.32}], "levels_at_or_just_beyond_an_edge_in_HSE06": [{"transition": "(0/-2)", "above_valence_band_eV": {"HSE06": 8.1, "PBE0": 8.49, "r2SCAN": 7.31, "r2SCAN_in_the_large_cell": 7.32}, "below_conduction_band_in_HSE06_eV": 0.0, "below_conduction_band_in_PBE0_eV": 0.36}], "parts_alone": {"Cl_O": {"stable_charges_in_HSE06": [1, -1], "charge_transition_levels": [{"transition": "(+1/-1)", "above_valence_band_eV": {"HSE06": 7.79, "PBE0": 8.17, "r2SCAN": 7.09, "r2SCAN_in_the_large_cell": 7.08}, "below_conduction_band_in_HSE06_eV": 0.32}], "levels_of_metastable_charges_between": [{"transition": "(0/-1)", "above_valence_band_eV": {"HSE06": 7.27, "PBE0": 7.66, "r2SCAN": 6.64, "r2SCAN_in_the_large_cell": 6.63}, "below_conduction_band_in_HSE06_eV": 0.84}]}, "Zn_Al": {"stable_charges_in_HSE06": [1, 0, -1], "charge_transition_levels": [{"transition": "(+1/0)", "above_valence_band_eV": {"HSE06": 0.56, "PBE0": 0.92, "r2SCAN": 0.24, "r2SCAN_in_the_large_cell": 0.25}, "below_conduction_band_in_HSE06_eV": 7.55}, {"transition": "(0/-1)", "above_valence_band_eV": {"HSE06": 1.02, "PBE0": 1.38, "r2SCAN": 0.76, "r2SCAN_in_the_large_cell": 0.77}, "below_conduction_band_in_HSE06_eV": 7.09}]}}, "states": [{"method": "HSE06", "charge": 4, "stable_for_fermi_levels_eV": null, "net_spin_μB": 2, "structure": "One Zn lies between the sites, with 6 O at 1.87 to 2.28 Å. One Cl lies 0.42 Å from a 4-fold site of O, with 1 O at 1.63 Å and 3 Al at 2.28 to 2.47 Å. A 6-fold site of Al is empty, 1.41 Å from the Zn and 1.70 Å from the Cl. Those two atoms are 2.80 Å apart. Of the host's other atoms, these have drawn apart: O–Al from 1.97 to 2.79 Å. Its largest moments, in μB, are 0.77 on O, 0.59 on O and 0.36 on O.", "energy_eV": {"HSE06": -3287.979}, "of_which_Kumagai_Oba_correction_eV": 2.953}, {"method": "HSE06", "charge": 3, "stable_for_fermi_levels_eV": null, "net_spin_μB": 3, "structure": "One Zn lies between the sites, with 6 O at 1.87 to 2.39 Å and 1 Cl at 2.67 Å. One Cl lies on a 4-fold site of O, with 3 Al at 2.20 to 2.26 Å, 6 O at 2.58 to 2.78 Å and 1 Zn at 2.67 Å. A 6-fold site of Al is empty, 1.20 Å from the Zn and 1.74 Å from the Cl. Those two atoms are 2.67 Å apart. Its largest moments, in μB, are 0.77 on O, 0.67 on O, 0.43 on O, 0.37 on O and 0.28 on O.", "energy_eV": {"HSE06": -3288.238}, "of_which_Kumagai_Oba_correction_eV": 1.696}, {"method": "HSE06", "charge": 2, "stable_for_fermi_levels_eV": [0.0, 0.53], "net_spin_μB": 2, "structure": "One Zn lies between the sites, with 3 O at 1.86 to 1.87 Å and 1 Cl at 2.60 Å. One Cl lies on a 4-fold site of O, with 3 Al at 2.19 to 2.24 Å, 1 Zn at 2.60 Å and 7 O at 2.60 to 2.83 Å. A 6-fold site of Al is empty, 1.04 Å from the Zn and 1.80 Å from the Cl. Those two atoms are 2.60 Å apart. Its largest moments, in μB, are 0.75 on O, 0.73 on O and 0.21 on O.", "energy_eV": {"HSE06": -3288.646}, "of_which_Kumagai_Oba_correction_eV": 0.842, "nearest_atoms": ["Zn 0.43 -0.03 1.10", "Cl -0.89 0.02 -1.15", "O 2.27 -0.10 0.87", "O -0.60 -1.59 0.98", "O -0.36 1.66 0.94", "Al -2.07 -1.60 -0.27", "Al -2.05 1.56 -2.24", "Al 0.56 0.03 -2.86", "O 1.34 -1.33 -1.53", "O 1.25 1.45 -1.54", "O 1.18 -1.45 3.01", "O -1.17 0.11 3.03", "O 1.36 1.36 3.02", "O 2.08 2.62 -3.40"]}, {"method": "HSE06", "charge": 1, "stable_for_fermi_levels_eV": [0.53, 0.79], "net_spin_μB": 1, "structure": "One Zn lies 0.63 Å from a 6-fold site of Al, with 3 O at 1.84 to 1.90 Å and 1 Cl at 2.41 Å. One Cl lies on a 4-fold site of O, with 3 Al at 2.14 to 2.25 Å, 1 Zn at 2.41 Å and 6 O at 2.63 to 2.75 Å. Those two atoms are 2.41 Å apart. Its largest moments, in μB, are 0.74 on O.", "energy_eV": {"HSE06": -3288.116}, "of_which_Kumagai_Oba_correction_eV": 0.266, "nearest_atoms": ["Zn 0.75 -0.06 0.94", "Cl -0.75 0.06 -0.94", "O 2.58 -0.08 1.15", "O -0.33 -1.56 1.24", "O -0.05 1.65 1.19", "Al -1.79 1.60 -2.00", "Al -1.80 -1.60 -0.01", "Al 0.88 -0.01 -2.48", "O 1.54 -1.22 -1.14", "O 1.54 1.45 -1.25"], "next_state_found": {"method": "HSE06", "higher_by_eV": {"HSE06": 0.05}, "net_spin_μB": 1, "structure": "One Zn lies 0.70 Å from a 6-fold site of Al, with 3 O at 1.84 to 1.89 Å and 1 Cl at 2.44 Å. One Cl lies on a 4-fold site of O, with 3 Al at 2.15 to 2.23 Å, 1 Zn at 2.44 Å and 7 O at 2.61 to 2.78 Å. Those two atoms are 2.44 Å apart. Its largest moments, in μB, are 0.73 on O."}}, {"method": "HSE06", "charge": 0, "stable_for_fermi_levels_eV": [0.79, 8.1], "net_spin_μB": 0, "structure": "One Zn lies 0.41 Å from a 6-fold site of Al, with 5 O at 1.86 to 2.41 Å and 1 Cl at 2.35 Å. One Cl lies on a 4-fold site of O, with 3 Al at 2.13 to 2.23 Å, 1 Zn at 2.35 Å and 6 O at 2.69 to 2.75 Å. Those two atoms are 2.35 Å apart.", "energy_eV": {"HSE06": -3287.327}, "of_which_Kumagai_Oba_correction_eV": 0, "nearest_atoms": ["Zn 0.82 -0.03 0.84", "Cl -0.82 0.03 -0.84", "O 2.61 -0.10 1.32", "O -0.03 1.63 1.32", "O -0.30 -1.52 1.37", "Al -1.77 1.62 -1.88", "Al -1.79 -1.60 0.14", "Al 0.92 0.05 -2.25", "O 1.55 -1.26 -0.97", "O 1.53 1.35 -1.00"]}, {"method": "HSE06", "charge": -1, "stable_for_fermi_levels_eV": null, "net_spin_μB": 1, "structure": "One Cl lies on a 4-fold site of O, with 3 Al at 2.15 to 2.22 Å, 1 Zn at 2.62 Å and 6 O at 2.65 to 2.76 Å. One Zn lies 0.97 Å from a 6-fold site of Al, with 3 O at 1.92 to 1.97 Å and 1 Cl at 2.62 Å. Those two atoms are 2.62 Å apart. Its largest moments, in μB, are 0.34 on Zn.", "energy_eV": {"HSE06": -3278.972}, "of_which_Kumagai_Oba_correction_eV": 0.052}, {"method": "HSE06", "charge": -2, "stable_for_fermi_levels_eV": null, "net_spin_μB": 0, "structure": "One Cl lies on a 4-fold site of O, with 3 Al at 2.15 to 2.23 Å, 6 O at 2.64 to 2.77 Å and 1 Zn at 2.72 Å. One Zn lies between the sites, with 3 O at 1.99 to 2.05 Å and 1 Al at 2.40 Å. A 6-fold site of Al is empty, 1.88 Å from the Cl and 1.12 Å from the Zn. Those two atoms are 2.72 Å apart.", "energy_eV": {"HSE06": -3271.121}, "of_which_Kumagai_Oba_correction_eV": 0.41}], "search": {"charges_tried": [-4, -3, -2, -1, 0, 1, 2, 3, 4], "r2SCAN_relaxations_in_the_small_cell": 520, "r2SCAN_relaxations_in_the_main_cell": 67, "HSE06_relaxations": 33}, "host_crystal": {"lattice": "relaxed in r²SCAN", "primitive_cell_Å": ["-4.7587 0.0000 0.0000", "2.3794 -4.1212 0.0000", "-2.3794 1.3737 4.3315"], "atoms_Å": ["Al -4.7587 0.0000 1.9243", "Al 0.0000 -2.7474 2.4072", "Al -2.3794 -1.3737 0.2415", "Al -2.3794 -1.3737 4.0901", "O -3.3008 0.0000 3.2487", "O -1.4579 -2.7474 1.0829", "O -3.1083 -2.8586 3.2487", "O -1.6504 0.1112 1.0829", "O -0.7289 -1.2626 3.2487", "O -4.0298 -1.4849 1.0829"], "static_permittivity_in_r2SCAN_xx_yy_zz": [9.3, 9.3, 11.3], "supercells": {"small": {"atoms": 80, "nearest_image_Å": 9.5}, "main": {"atoms": 190, "nearest_image_Å": 12.7, "matrix": [[-2, -3, -1], [0, 2, -1], [3, 0, -1]], "k_point": [0.23, -0.23, -0.25]}, "large": {"atoms": 380, "nearest_image_Å": 16.1}}}, "notes_on_the_results": {"notes_with_values_in_HSE06_unless_they_name_another_method": ["Cl_O–Zn_Al(+4) has a state in which atoms of the host have joined or left their sites, which isn't counted, whether the host or a guest holds the further holes. It would lie under the less positive charges for a Fermi level below 0.69 eV.", "Cl_O(-1) has more of the host's atoms off their sites than at +1, so its further carriers may be held by the rearranged host as much as by the defect."]}, "run_times": ["search of many r²SCAN relaxations, four at a time, in the small cell, 12 runs (80 atoms): 479 to 1,662 s each on 16 vCPUs (AMD EPYC).", "r²SCAN relaxation, in the main cell, 74 runs: 32 to 302 s each on 8 vCPUs (AMD EPYC).", "HSE06 band edges, in the primitive cell (10 atoms): 9 s on 32 vCPUs (AMD EPYC).", "r²SCAN band edges, in the primitive cell, 2 runs (10 atoms): 8 to 29 s each on 32 vCPUs (AMD EPYC).", "HSE06 relaxation, in the main cell, 34 runs: 5 to 18 s each on one H100.", "r²SCAN relaxation, in the large cell: 32 s on 32 vCPUs (AMD EPYC).", "r²SCAN relaxation, in the large cell, 4 runs: 5 to 9 s each on one H100.", "PBE0 relaxation, in the main cell, 5 runs: 5 to 8 s each on one H100.", "PBE0 band edges, in the primitive cell (10 atoms): 10 s on 32 vCPUs (AMD EPYC)."]}